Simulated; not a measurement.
{"material": "amorphous Ge₃₈Ga₂₉Se₃₃", "nominal_atomic_percent": {"Ga": 29.0, "Ge": 38.0, "Se": 33.0}, "how_its_cells_were_made": "A learned potential (a NEP) cooled 6 melts of about 100 atoms (starting temperature 1200 K) at 0.7 K/ps, under 0.3 GPa, and another, PET-MAD, annealed them. VASP, in r²SCAN+rVV10 without spin, then relaxed each glass's atoms and volume at 0 K. The melts were cooled under a load, which was chosen to bring six trial glasses near their measured densities. So fast a quench leaves more disorder than a real glass has, and the composition may really crystallise or unmix.", "cells": 6, "density": {"method": "The volume that VASP's r²SCAN+rVV10 gave after the learned potential's quench.", "known_error": "It was about 4% under the measured density in 32 chalcogenide glasses and films.", "g_per_cm3": 5.05}, "thermal_conductivity": {"method": "Calculated by the harmonic theory of Allen and Feldman, in r²SCAN+rVV10 without spin, by our plane-wave PAW DFT code. That relaxed each cell's atoms again at its volume, to 0.003 eV/Å, and found its force constants by perturbation theory, at 420 eV and Γ. They were interpolated to 4×4×4 wavevectors, with the long-ranged forces of the Born charges. Those forces are left out in cells 1 and 6, where the filled and empty levels at that k-point, which may be a defect's, lie within 0.5 eV, and the levels there are smeared by 0.05 eV. A mode's diffusivity sums its couplings to the others by the heat flux, and we gave that sum's delta function a Gaussian's standard deviation of 0.51 to 0.55 meV, which is four spacings of the lower half of the modes. The modes have Bose–Einstein statistics, and the structure is frozen at every temperature. Anharmonicity, the long free paths of sound waves, any electrons' heat and a film's interfaces are left out.", "known_error": "It usually reads low, and it failed its check on changes. For about 35 chalcogenide glasses and films at room temperature, it gave a median of about 0.75 of the measured value, and 0.6 to 1.15 for eight in ten. Most bulk selenides read about 0.7, as did Ge₂Sb₂Te₅, the best-measured film, while one laboratory's films and two Te-rich glasses mostly read high. It followed the changes among bulk Ge–Ga–Se glasses, but among like tellurides it did worse than assuming none. Other temperatures are unchecked, and many such glasses soften or crystallise below 600 K.", "numerical_tests": "In tests on about ten chalcogenide cells, another k-point moved the value at 300 K by up to 4%, and the recommended 500 eV by about 1% at most. Leaving out the Born charges' forces lowered it by 2 to 6%. VASP's force constants, with our own sum, gave 7% more in one cell. Twice the atoms moved GeSe₂'s by −1 ± 3%.", "cautions": ["Some of these results are doubtful; see the notes after them."], "at_300_k_w_per_m_k": 0.301, "its_standard_error_over_the_cells": 0.004, "by_cell_at_300_k_w_per_m_k": {"1": 0.289, "2": 0.297, "3": 0.312, "4": 0.302, "5": 0.314, "6": 0.292}, "thermal_diffusivity_at_300_k_mm2_per_s": 0.187, "by_temperature_w_per_m_k": {"100 K": 0.252, "150 K": 0.279, "200 K": 0.291, "250 K": 0.297, "300 K": 0.301, "400 K": 0.305, "500 K": 0.306, "600 K": 0.307}, "notes_on_the_results": {"cautions": ["In cells 2 and 5, halving or doubling the Gaussian changes the value at 100 K by 11%."]}}, "minimum_thermal_conductivity": {"method": "Cahill and Pohl's formula, for comparison, with the speeds of sound from Voigt's averages of VASP's r²SCAN+rVV10 elastic constants. For those a learned potential proposed how the ions follow a strain.", "known_error": "It reads high. For about 35 chalcogenides, the value at 300 K was a median 1.3 times the measured one, and 1.1 to 2.1 for eight in ten. Such cells' Young's moduli average about 14% under the measured ones, so the speeds are probably a little low.", "longitudinal_and_transverse_speeds_km_per_s": [3.89, 2.25], "at_300_k_w_per_m_k": 0.53, "at_high_temperature_w_per_m_k": 0.56}, "thermodynamics": {"method": "Our harmonic sums over the same r²SCAN+rVV10 modes of our DFT code, at constant volume.", "known_error": "They weren't checked against measurements. They leave out anharmonicity, expansion, the glass transition and the configurational entropy.", "heat_capacity_j_per_g_k": {"100 K": 0.221, "150 K": 0.272, "200 K": 0.297, "250 K": 0.311, "300 K": 0.318, "400 K": 0.327, "500 K": 0.33, "600 K": 0.333}, "vibrational_entropy_at_300_k_j_per_k_and_mole_of_atoms": 36.5, "zero_point_energy_mev_per_atom": 29.5}, "vibrations": {"method": "Our sums over the same harmonic r²SCAN+rVV10 modes and Allen–Feldman diffusivities of our DFT code, with the cells pooled. A participation ratio is 1 where all atoms share a mode's energy equally.", "known_error": "They weren't checked against measurements. In four cells of various glasses, VASP's wavenumbers agreed within about 5 cm⁻¹ (root mean square). So small a cell describes the lowest band poorly, and overstates a localised mode's participation ratio.", "columns": ["per cent of the modes", "their mean diffusivity in mm²/s", "per cent of the conductivity at 300 K", "their mean participation ratio at Γ", "per cent of the infrared intensity at Γ, by the Born charges of cells 2, 3, 4 and 5"], "by_wavenumber_per_cm": {"0 to 20": [0.2, 2.753, 2.4, null, 0.0], "20 to 40": [2.6, 0.774, 11.5, 0.25, 0.4], "40 to 60": [7.9, 0.351, 15.6, 0.49, 1.5], "60 to 80": [11.8, 0.298, 19.6, 0.56, 2.4], "80 to 100": [12.0, 0.234, 15.6, 0.56, 2.8], "100 to 120": [6.8, 0.168, 6.3, 0.41, 3.3], "120 to 140": [3.8, 0.207, 4.4, 0.36, 4.1], "140 to 160": [5.2, 0.166, 4.7, 0.35, 5.7], "160 to 180": [6.5, 0.143, 5.0, 0.39, 9.1], "180 to 200": [7.0, 0.113, 4.2, 0.37, 15.1], "200 to 220": [7.9, 0.095, 3.9, 0.36, 15.4], "220 to 240": [7.6, 0.075, 2.9, 0.32, 12.8], "240 to 260": [7.5, 0.055, 2.1, 0.26, 12.6], "260 to 280": [6.9, 0.036, 1.2, 0.18, 9.1], "280 to 300": [5.2, 0.018, 0.5, 0.12, 5.0], "300 to 320": [0.9, 0.005, 0.0, 0.05, 0.8], "320 to 340": [0.1, 0.0, 0.0, 0.03, 0.1]}}, "dielectric_response": {"method": "Perturbation theory in r²SCAN+rVV10 by our DFT code, on one shifted k-point, with the ions' part from the harmonic modes at Γ. One soft mode can dominate that part in a cell, so these are medians over cells 2, 3, 4 and 5.", "known_error": "These weren't checked against measurements, and defect levels in a quenched cell's gap can inflate them. In 99 chalcogenide cells the electronic constant was a median 6% above that of a method in VASP, and the static one 9%. In cells 2, 3, 4 and 5, the program warned that the k-points may be too few for this response.", "electronic_dielectric_constant": 13.9, "static_dielectric_constant": 19.5, "mean_born_charges_e": {"Ga": 2.26, "Ge": 0.3, "Se": -2.35}}, "run_times": ["r²SCAN+rVV10 relaxation, perturbation theory and Allen–Feldman sums in our DFT code, 2 runs (97 to 103 atoms): 967 to 3,191 s each on 16 vCPUs (AMD EPYC).", "r²SCAN+rVV10 relaxation, perturbation theory with a field and Allen–Feldman sums in our DFT code, 4 runs (97 to 103 atoms): 1,047 to 3,641 s each on 16 vCPUs (AMD EPYC)."]}